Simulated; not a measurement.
{"formula": "Zr3Rh", "space_group": "Cmcm", "property": "electron–phonon coupling and superconductivity", "method": {"name": "Harmonic phonons and their coupling to the electrons by linear response in r²SCAN, without spin–orbit coupling, and then the isotropic Eliashberg equations, with an assumed μ* of 0.13, the conventional value (arXiv:cond-mat/9604124), which we take at the phonons' root mean square energy", "program": "dft", "known_error": "In our tests on 39 superconductors it gave 0.3 to 5.5 times the measured transition temperature, and typically 1.3 times, on 20 its λ was typically 1.5 times the value inferred from experiment, and a few metals that hardly superconduct, or don't, got transitions of up to 12 K."}, "notes": ["The mesh of phonons stands for a supercell 14 Å wide. The electrons' smearing of 0.4 eV, with which the phonons were calculated, can hide a weak charge-density wave. For the sums over the Fermi surface, the phonons and their coupling were interpolated onto a much denser mesh.", "Our own script gets the gap at 0 K, which is Δ and not 2Δ, from the isotropic transition by Mitrović's fit, the coherence length from that gap, and the penetration depth from λ and the plasma energy, as means over directions for a crystal without defects."], "structure": {"cell": {"a": 3.298, "b": 10.888, "c": 9.297}, "sites": [["Zr", "4c", 0, 0.0784, 0.25], ["Zr", "8f", 0, 0.368, 0.0488], ["Rh", "4c", 0, 0.7788, 0.25]], "relaxed_in": "r²SCAN", "starting_structure": "a calculated one from the Alexandria database"}, "values": {"electron_phonon_coupling_lambda": 0.86, "lambda_by_the_element_that_moves": {"Zr": 0.61, "Rh": 0.24}, "three_lowest_branches_share_of_lambda_percent": 26, "most_strongly_coupled_share_of_the_zone_that_gives_half_of_lambda_percent": 38, "superconducting_temperature_K": 6.2, "superconducting_temperature_at_other_mu_star_K": {"0.10": 7.8, "0.16": 4.8}, "superconducting_temperature_anisotropic_K": 6.7, "superconducting_temperature_by_mcmillans_formula_K": 6.5, "superconducting_temperature_by_allen_and_dynes_formula_K": 6.8, "superconducting_gap_meV": 1.0, "gap_spread_percent": 53, "london_penetration_depth_nm": 87, "coherence_length_nm": 31, "sommerfeld_coefficient_with_phonon_enhancement_mJ_per_K2_per_mol_of_formula_units": 18, "states_of_both_spins_at_fermi_level_per_eV_per_atom": 1.03, "plasma_energy_eV": 3.1, "root_mean_square_fermi_speed_1e6_m_per_s": 0.27, "coupling_weighted_logarithmic_mean_phonon_energy_meV": 13, "coupling_weighted_root_mean_square_phonon_energy_meV": 15, "lambda_times_mean_square_phonon_energy_meV2": 190, "phonon_energy_below_which_half_of_lambda_lies_meV": 14, "highest_phonon_energy_meV": 25}, "measured": ["Measured on Zr75Rh25 (amorphous): Sommerfeld coefficient 5.1 mJ/(K²·mol of atoms) (low-temperature heat capacity).", "Measured on Zr75Rh25 (phase not stated): Sommerfeld coefficient 4 mJ/(K²·mol of atoms) (metastable crystalline form, low-temperature heat capacity).", "Measured on Zr75Rh25 (amorphous): electron–phonon coupling constant 0.71 (by McMillan's formula, derived from measured Tc and Debye temperature).", "Measured on Zr75Rh25 (amorphous): superconducting temperature 4.55 K.", "Measured on Zr3Rh (amorphous): superconducting temperature 4.4 K (liquid quenched)."], "ground_state": {"method": "r²SCAN", "program": "dft", "energy_above_hull_meV_per_atom": 0, "magnetic_order": "none"}, "notes_on_the_results": {"notes": ["The anisotropic transition temperature is from equations that let the gap vary over the Fermi surface, and follow the density of states away from the Fermi level. At a quarter of that temperature, the middle 90% of the states at the Fermi level have gaps of 0.76 to 1.31 meV, a spread of 53% of their mean.", "With an eighth of the points on the mesh for the Fermi surface, λ comes out within 1%, and the transition within 0.1 K. The full mesh's density of states is within 3% of the converged one. The phonons' own mesh wasn't refined. At q = (0, 0, 0.5), q = (0, 1, 0.5) and q = (0.5, 0.5, 0) in the reciprocal axes of the cell that is given, where a distortion would double the primitive cell, the phonons are merely interpolated, so an instability there could be missed."]}, "run_times": {"this_property": ["r²SCAN single point, 2 runs (8 atoms): 5 s (81 k-points) and 11 s (576 k-points) on 4 vCPUs (AMD EPYC).", "r²SCAN relaxation (8 atoms, 288 k-points, 2 steps): 4 s on 16 vCPUs (AMD EPYC).", "r²SCAN DFPT electron–phonon coupling with its ground state, Boltzmann resistivity and Eliashberg equations (8 atoms, 96 k-points, 12-point q-mesh, 2,592-point fine k- and q-mesh): 47 min on 60 vCPUs (Intel Xeon).", "Together these used 47 vCPU-hours."]}}